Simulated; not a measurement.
{"material": "a (001) superlattice of rutile TiO₂ and HfO₂, with 2 and 1 planes of cations in turn, stress-free", "wanted": "its permittivity, soft modes and gap, as a capacitor's dielectric", "series": ["a (001) superlattice of rutile TiO₂ and another oxide, with 2 and 1 planes of cations in turn, stress-free: that oxide changes", "a (hkl) superlattice of rutile TiO₂ and HfO₂, with 2 and 1 planes of cations in turn, stress-free: the layers' plane changes", "a (001) superlattice of rutile TiO₂ and HfO₂, stress-free: the number of planes of each changes"], "method": "Plane-wave PAW DFT in VASP 6.6.1 (a patched build, r10), at 0 K and without spin, in a neutral periodic cell, Ti₈Hf₄O₂₄. It has a cutoff of 600 eV, mostly the GW potentials, a correction for Pulay stress, and 8 k-points, moved a quarter of a step off Γ. The learned potential PET-MAD searched for distortions from 34 shaken starts, and PBEsol relaxed its lowest 2 minima and went on from the lowest. Each functional relaxed the atoms and the lattice itself, and went on downhill wherever a vibration at Γ was unstable, alone or with a strain, whose stiffness was taken from the learned potential. So only distortions with this cell's period were tried. Force constants are by central differences: along all 105 directions in PBEsol, and along the soft and polar ones (19 in r²SCAN+rVV10 and 17 in the LDA) in the others, with PBEsol's between the rest. Optical permittivities and Born charges are by perturbation theory, which VASP doesn't have for meta-GGAs. So each permittivity that is labelled r²SCAN+rVV10 has that functional's structure and forces, but PBEsol's optical part and Born charges on that structure. For fields of 1 MV/cm, the atoms are relaxed at fixed strain under the field's forces on their zero-field Born charges, with the symmetry that the field leaves. Gaps are on a finer mesh through Γ. A hybrid's is for the r²SCAN+rVV10 structure, as PBEsol's gap there plus the hybrid's change from it on a coarse mesh. The dielectric-dependent hybrid is PBE0 with its share of exact exchange set to 1 over PBEsol's mean optical permittivity there.", "definitions": "Permittivities are relative and at fixed strain, for one domain with classical ions at 0 K, and have no part from moving walls, hopping defects or carriers. a, b and c are the conventional axes of the ideal rutile structure, as this cell deforms them. Where it shears them, values along a, b and c are along the three perpendicular directions that lie nearest to them. A mean is a third of the trace. A numerical range is for every force constant being 0.1 eV/Å² stiffer or softer, and a permittivity is given as over a value where a direction that carries a dipole is too flat to resolve. The permittivity between two fields is the change in electric displacement over the change in field, each applied to the relaxed cell. An axis's soft mode is the lowest transverse vibration that gives at least a tenth of the ions' permittivity along it, or else the one that gives most. Where several give about a tenth, a slight change in the forces can change which that is. A negative frequency is an imaginary one. A polar distortion is one that allows a polarisation which the ions on their ideal sites wouldn't, and may be only a dopant's off-centring. Shifts are from the nearest ideal sites, less the anions' mean shift. Their polarisation has no part from the electrons, and includes that of the atoms that move around a dopant or vacancy, which isn't ferroelectricity. Space groups hold within 0.012 Å, and coordinations are Hoppe's effective ones. A cell's framework is the bonds of the cations on Ti's sites, up to 1.3 times each one's mean length. The cell counts as its phase while it keeps most of the ideal framework's bonds, gains few others, and keeps roughly its shape, so it may be tilted, distorted, or rebuilt around a dopant.", "known_errors": ["Against measurements, where the first method is judged by marks that were set beforehand. In these checks alone, a cell with any polar distortion counts as having a 1/ε of 0, since none of the measured crystals is ferroelectric.", "1/ε of rutile, anatase, SnO₂ and GeO₂ at room temperature, in r²SCAN+rVV10, PBEsol and the LDA: 7 values are off by a mean 27%, 31% and 21%, or with signs −23%, −31% and −19% (mark 20%). That misses.", "1/ε of rutile, titanates and BaZrO₃ under 50 K, in r²SCAN+rVV10, PBEsol and the LDA: 6 values are off by a mean 32%, 49% and 31%, or with signs −27%, −49% and −2.7% (mark 20%). That misses.", "1/ε between undoped oxides or their axes, in r²SCAN+rVV10, PBEsol and the LDA: 20 changes are off by 23%, 24% and 26% of their mean size (mark 50%); the sign is right in 20, 20 and 20 of 20 (mark 80%). That passes. Scored again afterwards, with each polar cell's own permittivity: 20 changes are off by 24%, 26% and 26% of their mean size; the sign is right in 20, 19 and 20 of 20.", "SrTiO₃'s permittivity between ±1 MV/cm at room temperature, from a fit that is probably extrapolated, and which of two directions in rutile a field lowers more, in r²SCAN+rVV10, PBEsol and the LDA: 1 value is off by 39%, 54% and 17%, or with signs 39%, 54% and 17% (mark 30%); the sign is right in 1, 1 and 1 of 1 (mark 100%). That misses.", "Undoped oxides' soft modes at room temperature, in r²SCAN+rVV10, PBEsol and the LDA: 11 values are off by a mean 17%, 27% and 15%, or with signs −14%, −27% and −9% (mark 15%). That misses.", "Undoped oxides' lattice constants at room temperature, in r²SCAN+rVV10, PBEsol and the LDA: 12 values are off by a mean 0.2%, 0.3% and 1.2%, or with signs −0.2%, −0.3% and −1.2% (mark 0.5%). That passes.", "Undoped oxides' optical permittivity, which for the first method is PBEsol's on its structure, in r²SCAN+rVV10, PBEsol and the LDA: 7 values are off by a mean 15%, 16% and 15%, or with signs 15%, 16% and 15% (mark 10%). That misses.", "Undoped oxides' gaps, mostly optical ones, in HSE06, the dielectric-dependent hybrid, r²SCAN+rVV10, PBEsol and the LDA: 18 values are off by a mean 8%, 6%, 29%, 42% and 40%, or with signs −2.6%, 3.0%, −29%, −42% and −40% (mark 10%); 11 changes are off by 38%, 20%, 38%, 48% and 43% of their mean size (mark 50%); the sign is right in 10, 11, 10, 9 and 10 of 11 (mark 80%). That passes.", "No superlattice has a check against measurements.", "Undoped rutile TiO₂ is much too soft here. Its permittivity in r²SCAN+rVV10 is about 270 along a and 440 along c, against a measured 90 and 167 at room temperature, and 115 and 251 at 4 K (Samara and Peercy). So it probably turns polar too readily with strain or dopants. In PBEsol even the stress-free crystal distorts, by its vibration at (½, ½, ¼), which the real one doesn't.", "A ferroelectric cell's permittivity is that of one frozen domain. So a dopant or strain that makes it more polar can lower it here, and yet raise it at room temperature, by bringing the Curie point nearer. No such permittivity has a check against measurements.", "A finer k-mesh moved a soft mode's force constant by up to 0.1 eV/Å² in rutile, anatase and SrTiO₃, which is about 3% of a permittivity of 100, and 30% of one of 1,000. Equivalent axes can differ by as much. Four cases were repeated whole on finer meshes, which moved their gaps by under 1%.", "In the first 63 repeats in Quantum ESPRESSO, with other potentials, PBEsol's 1/ε differed by a median 3%. Soft crystals differed more: KTaO₃'s permittivity was about 330 here and 2,500 there, and BaO's 109 and 75.", "The learned potential slightly favours polar forms. Of the first 135 cells that were searched again from another seed, two ended lower, by 1 and 4 meV per formula unit. "], "static_permittivity_normal_to_the_layers": {"r²SCAN+rVV10": 89.8, "PBEsol": 96.9, "LDA": 90.4}, "static_permittivity_along_a_b_c": {"r²SCAN+rVV10": [105, 94.8, 89.8], "PBEsol": [104, 82.9, 96.9], "LDA": [114, 114, 90.4]}, "mean_static_permittivity": {"r²SCAN+rVV10": 96.5, "PBEsol": 94.6, "LDA": 106}, "optical_permittivity_along_a_b_c": {"PBEsol on the r²SCAN+rVV10 structure": [6.36, 6.31, 7.26], "PBEsol": [6.27, 6.15, 7.19], "LDA": [6.44, 6.44, 7.33]}, "normal to the layers": {"static_permittivity's_numerical_range": {"r²SCAN+rVV10": [88.1, 91.6], "PBEsol": [94.7, 99.3], "LDA": [88.7, 92.0]}, "permittivity_between_fields_of_±1_MV_per_cm": {"r²SCAN+rVV10": 90.1, "PBEsol": 96.4, "LDA": 89.3}, "polarisation_gained_in_each_field_uC_per_cm2": {"r²SCAN+rVV10": [7.89, 7.89], "PBEsol": [8.45, 8.45], "LDA": [7.82, 7.82]}, "energy_stored_in_each_field_J_per_cm3": {"r²SCAN+rVV10": [3.94, 3.94], "PBEsol": [4.18, 4.18], "LDA": [3.9, 3.9]}}, "soft_mode_along_a_b_c_per_cm": {"r²SCAN+rVV10": [149, 155, 189], "PBEsol": [143, 156, 173], "LDA": [65, 65, 201]}, "its_share_of_the_ions'_permittivity": {"r²SCAN+rVV10": [0.8, 0.78, 0.68], "PBEsol": [0.75, 0.7, 0.62], "LDA": [0.11, 0.11, 0.92]}, "the_cell's_lowest_and_highest_optical_vibration_per_cm": {"PBEsol": [45, 800]}, "gap_eV": {"r²SCAN+rVV10": 2.57, "PBEsol": 2.25, "LDA": 2.18, "HSE06": 3.8, "dielectric-dependent hybrid": 3.6}, "dielectric-dependent_hybrid's_share_of_exact_exchange": 0.151, "space_group": {"r²SCAN+rVV10": "P2_1/c", "PBEsol": "P2_1/c", "LDA": "P4_2/mnm"}, "a_b_c_A": {"r²SCAN+rVV10": [4.664, 4.664, 3.042], "PBEsol": [4.674, 4.676, 3.034], "LDA": [4.632, 4.632, 3.012]}, "angles_deg": {"r²SCAN+rVV10": [90.0, 90.0, 90.0], "PBEsol": [90.0, 90.0, 90.0], "LDA": [90.0, 90.0, 90.0]}, "volume_per_formula_unit_A3": {"r²SCAN+rVV10": 33.09, "PBEsol": 33.15, "LDA": 32.31}, "mean_polar_shift_of_Ti_along_a_b_c_A": {"r²SCAN+rVV10": [0.0, 0.0, 0.0], "PBEsol": [0.0, 0.0, 0.0], "LDA": [0.0, 0.0, 0.0]}, "what_explains_them_in_r²SCAN+rVV10": {"by_element": {"Ti": {"mean_bond_A": 1.962, "shortest_bond_A": 1.929, "coordination": 5.9, "largest_shift_A": 0.05, "mean_PBEsol_born_charge_along_a_b_c_e": [6.1, 6.03, 7.15]}, "Hf": {"mean_bond_A": 2.07, "shortest_bond_A": 2.065, "coordination": 6.0, "largest_shift_A": 0.0, "mean_PBEsol_born_charge_along_a_b_c_e": [5.79, 5.76, 6.86]}, "O": {"largest_shift_A": 0.08, "mean_PBEsol_born_charge_along_a_b_c_e": [-3.0, -2.97, -3.53]}}, "framework's_bonds": {"ideal": 72, "lost": 0, "new": 0}, "valence_edge": {"over_the_mean_potential_at_the_oxygen_cores_eV": 122.6, "elements'_shares": {"O": 0.99}}, "conduction_edge": {"over_the_mean_potential_at_the_oxygen_cores_eV": 125.18, "elements'_shares": {"Ti": 0.94}}}, "changes": {"from": "rutile TiO₂, stress-free", "1000 over the mean static permittivity": {"r²SCAN+rVV10": 7.3, "PBEsol": 8.5, "LDA": 5.3, "methods_agree_on_the_sign": "yes"}, "the gap, in eV": {"r²SCAN+rVV10": 0.36, "PBEsol": 0.38, "LDA": 0.34, "HSE06": 0.4, "dielectric-dependent hybrid": 0.6, "methods_agree_on_the_sign": "yes"}}, "r²SCAN+rVV10_structure": {"cell_A": [[4.664, 0.0, 0.001], [0.0, 4.664, 0.0], [0.002, 0.0, 18.251]], "fractional_positions": {"Ti": "0.0012 0.9884 0.9999; 0.4988 0.4884 0.0834; 0.5012 0.5116 0.2499; 0.9988 0.0116 0.3334; 0.0012 0.9884 0.4999; 0.4988 0.4884 0.5834; 0.5012 0.5116 0.7499; 0.9988 0.0116 0.8334", "Hf": "0.0000 0.0000 0.1667; 0.5000 0.5000 0.4167; 0.0000 0.0000 0.6667; 0.5000 0.5000 0.9167", "O": "0.3003 0.2997 0.0043; 0.7006 0.7001 0.0041; 0.1997 0.7997 0.0791; 0.7994 0.2001 0.0792; 0.3131 0.3129 0.1665; 0.6869 0.6871 0.1668; 0.2006 0.7999 0.2541; 0.8003 0.2003 0.2543; 0.2994 0.2999 0.3292; 0.6997 0.7003 0.3291; 0.1869 0.8129 0.4168; 0.8131 0.1871 0.4165; 0.3003 0.2997 0.5043; 0.7006 0.7001 0.5041; 0.1997 0.7997 0.5791; 0.7994 0.2001 0.5792; 0.3131 0.3129 0.6665; 0.6869 0.6871 0.6668; 0.2006 0.7999 0.7541; 0.8003 0.2003 0.7543; 0.2994 0.2999 0.8292; 0.6997 0.7003 0.8291; 0.1869 0.8129 0.9168; 0.8131 0.1871 0.9165"}}, "notes_on_the_results": {"doubts": ["The functionals end in different space groups, which adds to their differences."]}, "run_times": ["a search with the learned potential PET-MAD (36 atoms): 107 s on 16 vCPUs (AMD EPYC).", "PBEsol relaxation in VASP, 3 runs (36 atoms): 199 to 346 s each on 32 vCPUs (AMD EPYC).", "PBEsol forces on displaced atoms in VASP, 2 runs (36 atoms): 1,073 to 1,959 s each on 32 vCPUs (AMD EPYC, Intel Xeon).", "r²SCAN+rVV10 relaxation in VASP (36 atoms): 921 s on 32 vCPUs (AMD EPYC).", "PBEsol permittivity and Born charges by perturbation theory in VASP, 2 runs (36 atoms): 1,713 to 1,849 s each on 32 vCPUs (AMD EPYC, Intel Xeon).", "r²SCAN+rVV10 forces on displaced atoms in VASP, 2 runs (36 atoms): 841 to 2,037 s each on 32 vCPUs (AMD EPYC, Intel Xeon).", "r²SCAN+rVV10 relaxation under constant forces in VASP (36 atoms): 1,164 s on 32 vCPUs (AMD EPYC).", "r²SCAN+rVV10 levels on a fine mesh in VASP (36 atoms): 912 s on 32 vCPUs (AMD EPYC).", "PBEsol relaxation under constant forces in VASP (36 atoms): 268 s on 32 vCPUs (Intel Xeon).", "PBEsol levels on a fine mesh in VASP, 2 runs (36 atoms): 474 to 686 s each on 32 vCPUs (AMD EPYC).", "LDA relaxation in VASP (36 atoms): 698 s on 32 vCPUs (AMD EPYC).", "LDA forces on displaced atoms in VASP (36 atoms): 508 s on 32 vCPUs (AMD EPYC).", "LDA permittivity and Born charges by perturbation theory in VASP (36 atoms): 1,125 s on 32 vCPUs (AMD EPYC).", "LDA relaxation under constant forces in VASP (36 atoms): 273 s on 32 vCPUs (AMD EPYC).", "LDA levels on a fine mesh in VASP (36 atoms): 286 s on 32 vCPUs (Intel Xeon).", "HSE06 single point in VASP (36 atoms): 2,065 s on 32 vCPUs (AMD EPYC).", "dielectric-dependent hybrid single point in VASP (36 atoms): 2,396 s on 32 vCPUs (AMD EPYC)."]}